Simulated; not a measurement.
{"formula": "TiMn6Si6", "space_group": "P6/mmm", "property": "relaxed structure and formation energy", "method": {"name": "r²SCAN", "program": "dft", "known_error": "On magnetic metals in our tests, it missed measured formation enthalpies by 0.08 eV per atom and volumes by 2% on average. Its competing phases and elements may have used any of our builds. Put on one zero, their energies agreed within 0.13 meV per atom in nine of ten, but about one magnetic run in fifty ended in another state."}, "notes": ["A learned potential took the relaxation's first steps, and DFT finished it. No distortion of lower symmetry was looked for, except any that an order of spins or orbitals brings, so the crystal may be unstable against one.", "The hull is built from a list of measured and predicted phases of these elements, in the same method. Most of those were relaxed by a learned potential and then loosely by DFT, which in a few left the potential's cell as it was.", "In our tests the cohesive energies of 22 transition metals missed by 0.4 eV per atom on average, and a compound carries its elements' errors in proportion.", "The states at the Fermi level are averaged over about 0.1 eV.", "A label such as Si1 counts that element's sites, in the structure's order.", "The formation energy is relative to ω-Ti (lower in r²SCAN than its usual form), antiferromagnetic δ-Mn (lower in r²SCAN than its usual form) and diamond Si.", "Our list of phases has no other structure of this formula, so none was compared.", "r²SCAN can give a metal moments that are too large, or that the real one lacks, and can choose the wrong order."], "values": {"formation_energy_eV_per_atom": -0.386, "energy_above_hull_meV_per_atom": 36, "cohesive_energy_eV_per_atom": 4.39, "band_gap_eV": 0.0, "states_at_fermi_level_per_eV_per_atom": 0.3, "unenhanced_sommerfeld_coefficient_mJ_per_K2_per_mol_of_atoms": 0.71, "density_g_per_cm3": 5.51, "volume_Å3_per_atom": 12.66, "magnetic_order": "antiferromagnetic", "kind_of_order_is_decided_in_this_method": true, "net_moment_μB_per_formula_unit": 0.0, "dimensions_of_bonding": 3, "is_polar": false, "nearest_neighbours_Å": {"Mn–Si": 2.41, "Si–Si": 2.51, "Ti–Si": 2.65}, "neighbours": {"Ti": "8 Si (2 at 2.65 and 6 at 2.85 Å) and 12 Mn at 3.14 Å", "Mn": "6 Si (2 at 2.41, 2 at 2.42 and 2 at 2.56 Å), 4 Mn at 2.47 Å and 2 Ti at 3.14 Å [distorted icosahedron]", "Si1": "6 Mn at 2.41 Å, 3 Si at 2.85 Å and 3 Ti at 2.85 Å", "Si2": "6 Mn at 2.42 Å and 3 Si at 2.85 Å", "Si3": "1 Si at 2.51 Å, 6 Mn at 2.56 Å and 1 Ti at 2.65 Å"}, "lowest_mixture_of_other_formulas": [{"formula": "MnSi", "space_group": "P2_13", "share_of_atoms": 0.385, "formation_energy_eV_per_atom": -0.332, "structure_is_from": "the Materials Project"}, {"formula": "Mn5Si3", "space_group": "P6_3/mcm", "share_of_atoms": 0.308, "formation_energy_eV_per_atom": -0.378, "structure_is_from": "the Materials Project"}, {"formula": "TiMnSi2", "space_group": "Pbam", "share_of_atoms": 0.308, "formation_energy_eV_per_atom": -0.58, "structure_is_from": "the Materials Project"}], "energy_above_that_mixture_meV_per_atom": 36}, "structure": {"cell": {"a": 4.93, "c": 7.817}, "sites": [["Ti", "1a", 0, 0, 0], ["Mn", "6i", 0.5, 0, 0.249], ["Si", "2c", "1/3", "2/3", 0], ["Si", "2d", "1/3", "2/3", 0.5], ["Si", "2e", 0, 0, 0.3395]], "relaxed_in": "r²SCAN", "before_relaxation": {"source": "a guess, made by putting other elements into a structure that a learned potential had relaxed, and scaling its cell", "space_group": "P6/mmm", "cell": {"a": 4.928, "c": 7.827}, "sites": [["Ti", "1a", 0, 0, 0], ["Mn", "6i", 0.5, 0, 0.2491], ["Si", "2c", "1/3", "2/3", 0], ["Si", "2d", "1/3", "2/3", 0.5], ["Si", "2e", 0, 0, 0.3464]]}}, "run_times": {"relaxation_and_ground_state": ["The learned potential PET-OMat, first guess at the structure, which DFT may not use (13 atoms): 11 s on 4 vCPUs (AMD EPYC).", "r²SCAN single point, 6 runs (13 atoms): from 8 s (320 k-points, light settings) to 18 s (320 k-points, spin-polarised, light settings) on 4 vCPUs (AMD EPYC), summing to 78 s.", "r²SCAN single point, 17 runs (spin-polarised): from 7 s (26 atoms, 192 k-points, light settings) to 67 s (26 atoms, 160 k-points, light settings) on 16 vCPUs (AMD EPYC), summing to 5.4 min.", "r²SCAN relaxation, 4 runs (spin-polarised): from 12 s (13 atoms, 320 k-points, 5 steps) to 2.8 min (26 atoms, 128 k-points, 13 steps) on 16 vCPUs (AMD EPYC), summing to 3.6 min.", "r²SCAN single point (13 atoms, 320 k-points, spin-polarised, light settings): 6.1 min on 16 vCPUs (AMD EPYC).", "r²SCAN single point, 2 runs (13 atoms, spin-polarised, light settings): 26 s (320 k-points) and 30 s (384 k-points) on 4 vCPUs (AMD EPYC).", "r²SCAN single point with band energies (26 atoms, 400 k-points, bands at 87 k-points, spin-polarised): 54 s on 16 vCPUs (AMD EPYC).", "Together these used 4.4 vCPU-hours."]}}